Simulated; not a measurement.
{"formula": "Ti2Fe3Sn2", "space_group": "R3m", "property": "magnetocrystalline anisotropy and orbital moments", "method": {"name": "r²SCAN with spin–orbit coupling, in the projected form, by second variation, summed by tetrahedra", "program": "dft", "known_error": "On 20 ferromagnetic metals in our tests, given their measured structures and orders, it had the measured easy direction for 16 and the anisotropy constant within a factor of two for 10, but another order can reverse its sign. r²SCAN has no unique form for spins that can tilt. On 60 random magnets with small cells, in the DFT code but with smearing, older PAW data and coarser k-meshes, the spin–orbit part in its multicollinear form, which we trust less, differed from the projected form's by a median of 21%, and had the other sign for 6. In the projected form, second variation came within 10% of self-consistent runs for 56 of the 58 of those that had both."}, "notes": ["The anisotropy is for 0 K, and includes the dipolar energy. We haven't tested the orbital moments against measurements.", "The remaining notes are on the crystal's structure and ground state.", "r²SCAN puts the magnetic metals Cr, Fe and Co too low in energy beside many of their compounds, so one that has been made can seem unstable, most of all where that element is among its competing phases.", "r²SCAN can give a metal moments that are too large, or that the real one lacks, and can choose the wrong order."], "structure": {"cell": {"a": 4.34, "c": 21.06}, "sites": [["Ti", "3a", 0, 0, 0], ["Ti", "3a", 0, 0, 0.4959], ["Fe", "3a", 0, 0, 0.1301], ["Fe", "3a", 0, 0, 0.6226], ["Fe", "3a", 0, 0, 0.872], ["Sn", "3a", 0, 0, 0.2549], ["Sn", "3a", 0, 0, 0.7453]], "relaxed_in": "r²SCAN", "starting_structure": "a calculated one from the Open Quantum Materials Database"}, "values": {"anisotropy_constant_MJ_per_m3": 1.1, "anisotropy_energy_meV_per_magnetic_atom": 0.26, "easy_axis": "c", "direction_is_clear_of_the_k_point_error": true, "orbital_moments_μB": {"spins along c": {"Ti1": -0.02, "Ti2": -0.022, "Fe1": 0.102, "Fe2": 0.056, "Fe3": 0.098}, "spins along a": {"Ti1": -0.019, "Ti2": -0.019, "Fe1": 0.072, "Fe2": 0.058, "Fe3": 0.071}}}, "ground_state": {"method": "r²SCAN", "program": "dft", "energy_above_hull_meV_per_atom": 85, "magnetic_order": "antiferromagnetic"}, "notes_on_the_results": {"notes": ["In the calculated order, spins are parallel out to 4.34 Å, and opposed in all of the Fe1–Fe2 pairs at 4.44 Å and in all of the Fe2–Fe3 pairs at 5.25 Å. An element's sites are numbered as they come in the structure. The real crystal's pattern can be another.", "Spin–orbit coupling is added to the collinear state by second variation. In r²SCAN the spin moments within atomic spheres are Ti1 ±0.74, Ti2 ±0.94, Fe1 ±2.37, Fe2 ±2.40, Fe3 ±2.75 μB. The magnetic atoms are taken to be those of Fe1, Fe2 and Fe3.", "The easy axis is c. Spins at right angles to it, along a, cost 0.261 meV per magnetic atom more, so K = 1.10 MJ/m³, to within about 0.12 from the k-points and how they are summed.", "In meV per magnetic atom, the energy along a less that along c is made of +0.227 from spin–orbit coupling in second variation with smearing, +0.059 from removing the smearing and −0.025 from the dipolar fields between the atoms (without a sample's shape). Half the change in each element's spin–orbit energy is Ti −0.004, Fe +0.216, Sn +0.008. That splits what two elements cause together equally between them, and would add up to the first part if second order were exact.", "Orbital moments are means over a site's atoms, projected on orthogonalised (Löwdin) atomic orbitals, in second variation, and positive where parallel to the atom's spin.", "The dipolar part is summed over the spin density of the run without spin–orbit coupling. It leaves out each atom's field on itself, taking an atom to be all the points that lie nearest to it.", "In its projected form, r²SCAN sees the spin density only along the direction that is being tested, so a tilt of the spins away from that direction has no exchange field.", "The finest k-mesh has 5,292 points. The directions' energies are summed on it by tetrahedra, which have no smearing but converge more slowly with the k-mesh. The density, the spin and orbital moments and the elements' shares have a Gaussian smearing of 0.1 eV. The PAW data and the cutoff, of 561 eV, are the defaults of the DFT code."]}, "run_times": {"this_property": ["r²SCAN single point (14 atoms, 196 k-points, spin-polarised): 48 s on 4 vCPUs (Intel Xeon).", "NumPy and SciPy, dipolar sum over the spin density: 7 s on 4 vCPUs (Intel Xeon).", "r²SCAN single point with force-theorem magnetic anisotropy, continued from the converged state, 3 runs (14 atoms, 196 k-points, spin-polarised): from 2.4 min to 25 min (5,292-point k-mesh for the non-self-consistent bands) on 4 vCPUs (Intel Xeon), summing to 37 min.", "Together these used 2.5 vCPU-hours."]}}